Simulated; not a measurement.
{"formula": "ScMn2", "space_group": "P6_3/mmc", "property": "relaxed structure and ground state", "method": {"name": "optB86b-vdW", "program": "VASP 6.6.1", "in_general": "The crystal is relaxed with density functional theory in VASP, a plane-wave PAW code, using optB86b-vdW, a nonlocal van der Waals functional, with spin. DFT starts from a learned potential's guess (PET-MAD or PET-OMat) where that lies near the starting structure, and from the starting structure too where the guess goes far. A few collinear magnetic orders are tried wherever a moment survives, and the relaxation keeps the starting symmetry unless such an order lowers it. All this is at 0 K, for perfectly ordered crystals, without zero-point energy, spin–orbit coupling or a Hubbard U. VASP gives the energies, forces and stresses, and our own optimiser moves the atoms and the cell, with the stress corrected for the finite cutoff.", "caveats": ["This functional's exchange is a GGA's, which makes a magnetic insulator's gap far too narrow, or closes it. In our test rev-vdW-DF2 gave NiCl₂ 1.0 eV, where HSE06 gave 4.2."]}, "notes": ["This functional's exchange is a GGA's, which makes a magnetic insulator's gap far too narrow, or closes it. In our test rev-vdW-DF2 gave NiCl₂ 1.0 eV, where HSE06 gave 4.2."], "structure": {"cell": {"a": 4.841, "c": 8.045}, "sites": [["Sc", "4f", "1/3", "2/3", 0.0637], ["Mn", "2a", 0, 0, 0], ["Mn", "6h", 0.829, 0.658, 0.25]], "relaxed_in": "optB86b-vdW", "starting_structure": "a calculated one from the Materials Project", "before_relaxation": {"space_group": "P6_3/mmc", "cell": {"a": 5.342, "c": 8.235}, "sites": [["Sc", "4f", "1/3", "2/3", 0.0659], ["Mn", "2a", 0, 0, 0], ["Mn", "6h", 0.829, 0.658, 0.25]]}}, "values": {"volume_Å3_per_atom": 13.61, "density_g_per_cm3": 6.3, "formation_energy_eV_per_atom": -0.193, "band_gap_eV": 0.0, "magnetic_order": "antiferromagnetic", "net_spin_moment_μB_per_formula_unit": 0.0, "largest_atomic_spin_moment_μB": 1.2}, "notes_on_the_results": {"notes": ["Relaxed ScMn₂: space group P6_3/mmc, 12 atoms in the primitive cell, 13.61 Å³ per atom, 6.30 g/cm³", "Neighbours: Sc has 12 Mn (3 at 2.84, 6 at 2.85 and 3 at 2.87 Å) and 4 Sc (3 at 2.98 and 1 at 3.00 Å). Mn1 has 6 Mn at 2.47 Å and 6 Sc at 2.84 Å [icosahedron]. Mn2 has 6 Mn (2 at 2.36, 2 at 2.47 and 2 at 2.48 Å) and 6 Sc (4 at 2.85 and 2 at 2.87 Å) [icosahedron].", "DFT ends in this structure both from the starting structure and from a learned potential's guess.", "Formation energy: −0.193 eV per atom, from hcp Sc (space group P6_3/mmc) and antiferromagnetic γ-Mn (space group I4/mmm, not its usual form).", "Magnetism: antiferromagnetic, with no net moment. Spins are opposed in all of the Mn1–Mn1 pairs at 4.02 Å and in none at 4.84 Å. The spins form alternating (001) layers, 4.0 Å apart. The moments within atomic spheres, whose radii are about 0.4 of each atom's shortest bond and so grow with it, are Sc ±0.05, Mn1 ±1.20 μB.", "This is the lowest state found from 37 collinear starts. On the structure relaxed from parallel spins, rougher runs with fewer k-points give the states these energies in meV per magnetic atom, by the share of pairs that are opposed: this order (all of Mn1–Mn1 at 3.98 Å), −10.1; half of Mn1–Mn2 at 2.46 Å, all of Mn1–Mn1 at 3.98 Å and 2/5 of Mn2–Mn2 at 4.85 Å (0.4 to 1.0 μB on only half of the Mn), −9.9; no moments, 0. With each relaxed and with the full k-points, this state lies 10.5 meV per magnetic atom below the state without moments. The list leaves out further states, from +0.4 up. The atoms that count as magnetic here are 1/4 of the Mn.", "Band gap (optB86b-vdW): none, so it is a metal. The density of states at the Fermi level, averaged over about 0.1 eV, is 1.20 per eV per atom."]}, "run_times": {"this_calculation": ["VASP, optB86b-vdW single point, 38 runs (12 atoms): from 97 s (196 k-points, light settings) to 25 min (196 k-points, spin-polarised, light settings) on 16 vCPUs, summing to 5.6 h.", "VASP, optB86b-vdW single point, 6 runs (24 atoms, spin-polarised, light settings): from 34 min (96 k-points) to 3.3 h (72 k-points) on 32 vCPUs, summing to 9.4 h.", "The learned potential PET-OMat, finite-difference Hessian to precondition DFT's relaxation, 12 runs: from 8 s (12 atoms) to 14 s (24 atoms) on 4 vCPUs, summing to 2.0 min.", "VASP, optB86b-vdW relaxation, 7 runs (12 atoms): from 5.3 min (75 k-points, 3 steps) to 49 min (48 k-points, spin-polarised, 9 steps) on 16 vCPUs, summing to 2.7 h.", "VASP, optB86b-vdW relaxation, 5 runs (24 atoms, spin-polarised): from 63 min (60 k-points, 7 steps) to 7.9 h (54 k-points, 13 steps) on 32 vCPUs, summing to 19 h.", "VASP, optB86b-vdW relaxation, with its SCF unconverged (24 atoms, 54 k-points, spin-polarised): 2.8 h on 32 vCPUs (Intel Xeon).", "VASP, check of an input that wasn't run, unfinished: 2 s on 32 vCPUs (AMD EPYC).", "VASP, optB86b-vdW single point with band energies (12 atoms, 320 k-points, bands at 125 k-points, spin-polarised): 26 min on 16 vCPUs (AMD EPYC).", "Together these used 1140 vCPU-hours."]}}